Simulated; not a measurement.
{"material": "Na(110) on TiO₂-ended BaTiO₃(001) (cubic perovskite structure)", "family": "metal films on oxides and halides", "design": {"metal": "Na(110)", "substrate": "BaTiO3(001):TiO2"}, "interface": "Na(110) on TiO₂-ended BaTiO₃(001) (cubic perovskite structure)", "metal_structure": "bcc", "model": "A clean film on a clean face, at 0 K. It is strained to a common cell with at least six of its atoms to a layer, and never to a smaller one or a multiple of that, even where the two lattices match, so it usually meets the face at many different sites. The work of adhesion is the work to part them, or twice the metal's surface energy if that is less. The contact angle follows from it by the Young–Dupré equation.", "method": "r²SCAN+rVV10 with PAW at 450 eV, in the DFT code. The learned potential PET-MAD searched for the face's reconstruction and the film's placing, and DFT relaxed the lowest that it found, with the ceramic's lower half held and the film's outer layers rigid. There is no dipole correction. Each material's crystal and surface energy, and an insulator's band edges, were calculated once beforehand, and aren't among this design's timed runs.", "check_against_measurements": {"summary": "The work of adhesion was compared with published wetting, mostly read at second hand (Harding 1970, Ogino 1973, Li 1992, Gladkikh 2015, and others). Nearly all is of liquid drops, whose works were divided by 0.78, the median ratio of the liquids' measured tensions to the calculated surface energies. On 46 pairs, changes were 0.73 J/m² off, against 0.84 for predicting none, but changes of substrate alone were no better than predicting none, and Fe, Co and Ni on silica came out about 1 J/m² too low. So the least change is supported only for a change of metal. A single contact angle, fitted to all pairs, does better, at 0.60. Pairs that reacted in the laboratory were left out, though some are allowed here, such as Ti on MgO. The angle was not scored, and the height and the barrier are unchecked. Three pairs that were found later, on Y₂O₃ and BaTiO₃, were missed by 0.4 to 0.6 J/m², and leave those figures nearly as they are. Only 16 of the listed crystals were compared, so the rest are unchecked, as are films of Sb, Bi and compounds.", "properties": {"work of adhesion": {"bar": "missed, with an error in a change of 0.73 J/m² where at most 0.45 was allowed, and 73% of signs right where 80% were needed", "least_change_taken_as_resolved": "0.8 J/m²"}}, "failed": {"a work of adhesion's change between two substrates": "an error in a change of 0.68 J/m², against a bar of 0.45 and 0.60 for predicting no change"}}, "warnings": ["A barrier below about 1 eV may be no barrier at all, since r²SCAN's Fermi level stops near its own conduction edge, which lies up to 0.8 eV below HSE06's.", "There is no Hubbard U, and no spin unless the metal is a magnet, so electrons that pass to the oxide's cations are poorly described."], "caution": "Some of these results are doubtful; see the notes after them.", "work_of_adhesion_J_per_m2": 0.53, "work_to_part_J_per_m2": 1.54, "work_to_part_before_sides_relax_J_per_m2": 2.33, "work_to_part_by_PET_MAD_J_per_m2": 1.54, "given_back_as_sides_relax_J_per_m2": {"film": 0.18, "ceramic": 0.62}, "contact_angle_degrees": 0, "metal_surface_energy_J_per_m2": 0.26, "ceramic_surface_energy_mean_of_both_faces_J_per_m2": 1.28, "first_layer_above_highest_ceramic_atom_angstrom": 1.82, "first_layer_to_nearest_ceramic_atom": {"Na–Ba": {"least_angstrom": 3.45, "mean_angstrom": 4.2, "film_atoms": 8, "film_atoms_near_the_least": 6, "near_means_within_angstrom": 0.35}, "Na–O": {"least_angstrom": 2.34, "mean_angstrom": 2.77, "film_atoms": 8, "film_atoms_near_the_least": 6, "near_means_within_angstrom": 0.35}, "Na–Ti": {"least_angstrom": 3.18, "mean_angstrom": 3.34, "film_atoms": 8, "film_atoms_near_the_least": 6, "near_means_within_angstrom": 0.35}}, "in_the_top_angstrom_of_a_cell_of_the_bare_face": "2 O and 1 Ti", "area_angstrom2": 95.2, "film_principal_strains": [0.0035, -0.0539], "angle_as_laid_between_film_shortest_in_plane_bond_and_face_shortest_repeat_degrees": 8.1, "k_mesh": [5, 2, 1], "electron_barrier_with_HSE06_edges_eV": -0.25, "ceramic_HSE06_gap_on_its_mesh_eV": 3.25, "barrier_range_over_the_middle_atoms_eV": 0.9, "barrier_definition": "The bulk's HSE06 conduction edge, lined up on the electrostatic potential at the slab's middle atoms, less the slab's r²SCAN+rVV10 Fermi level. The range is the span of those atoms' line-ups. That span is between single sites of a thin, relaxed slab, and isn't the mean's error. In 173 test designs the innermost atoms alone moved the mean by at most about 0.25 eV.", "bulk_HSE06_and_r2SCAN_edges_seconds_on_16_CPUs": 14, "structure_relaxed_by_PET_MAD": {"cell_angstrom": [[3.982, 3.982, 0.0], [-11.947, 11.947, 0.0], [0.0, 0.0, 32.463]], "elements": ["Ba", "Ba", "Ba", "Ba", "Ba", "Ba", "O", "O", "O", "O", "O", "O", "Ti", "Ti", "Ti", "Ti", "Ti", "Ti", "O", "O", "O", "O", "O", "O", "O", "O", "O", "O", "O", "O", "Ba", "Ba", "Ba", "Ba", "Ba", "Ba", "O", "O", "O", "O", "O", "O", "Ti", "Ti", "Ti", "Ti", "Ti", "Ti", "O", "O", "O", "O", "O", "O", "O", "O", "O", "O", "O", "O", "Ba", "Ba", "Ba", "Ba", "Ba", "Ba", "O", "O", "O", "O", "O", "O", "Ti", "Ti", "Ti", "Ti", "Ti", "Ti", "O", "O", "O", "O", "O", "O", "O", "O", "O", "O", "O", "O", "Na", "Na", "Na", "Na", "Na", "Na", "Na", "Na", "Na", "Na", "Na", "Na", "Na", "Na", "Na", "Na", "Na", "Na", "Na", "Na", "Na", "Na", "Na", "Na", "Na", "Na", "Na", "Na", "Na", "Na", "Na", "Na"], "positions_angstrom": [[-7.959, 7.972, 5.522], [-7.959, 11.954, 5.522], [-3.976, 3.989, 5.522], [-3.976, 7.972, 5.522], [0.006, 0.007, 5.522], [0.006, 3.989, 5.522], [-5.978, 9.952, 5.5], [-5.978, 13.934, 5.5], [-1.995, 5.97, 5.5], [-1.995, 9.952, 5.5], [1.987, 1.987, 5.5], [1.987, 5.97, 5.5], [-5.96, 9.97, 7.386], [-9.943, 9.97, 7.386], [-1.978, 5.988, 7.386], [-5.96, 5.988, 7.386], [2.004, 2.006, 7.386], [-1.978, 2.006, 7.386], [-7.972, 9.952, 7.413], [-7.972, 13.934, 7.413], [-3.99, 5.969, 7.413], [-3.99, 9.952, 7.413], [-0.008, 1.987, 7.413], [-0.008, 5.969, 7.413], [-5.978, 7.957, 7.413], [-5.978, 11.939, 7.413], [-1.995, 3.974, 7.413], [-1.995, 7.957, 7.413], [-9.96, 11.939, 7.413], [1.987, 3.974, 7.413], [-7.965, 7.965, 9.457], [-7.965, 11.947, 9.457], [-3.982, 3.982, 9.457], [-3.982, 7.965, 9.457], [0.0, 0.0, 9.457], [-0.0, 3.982, 9.457], [-5.974, 9.956, 9.457], [-9.956, 9.956, 9.457], [-1.991, 5.974, 9.457], [-5.974, 5.974, 9.457], [1.991, 1.991, 9.457], [-1.991, 1.991, 9.457], [-5.986, 9.948, 11.357], [-9.967, 9.948, 11.353], [-2.005, 5.968, 11.358], [-5.987, 5.967, 11.358], [1.977, 1.986, 11.352], [-2.006, 1.987, 11.353], [-7.954, 9.959, 11.482], [-7.949, 13.94, 11.483], [-3.969, 5.975, 11.481], [-3.972, 9.959, 11.481], [0.019, 1.991, 11.481], [0.019, 5.972, 11.48], [-5.966, 7.973, 11.48], [-5.965, 11.956, 11.483], [-1.98, 3.982, 11.48], [-1.982, 7.968, 11.48], [-9.945, 11.952, 11.483], [2.004, 3.983, 11.481], [-7.964, 7.964, 13.46], [-7.963, 11.948, 13.458], [-3.982, 3.984, 13.448], [-3.981, 7.964, 13.446], [-11.942, 11.944, 13.454], [0.003, 3.981, 13.454], [-5.974, 9.962, 13.554], [-9.95, 9.958, 13.564], [-1.977, 5.97, 13.54], [-5.973, 5.979, 13.545], [2.001, 1.991, 13.559], [-1.975, 1.985, 13.551], [-5.979, 9.958, 15.372], [-9.957, 9.955, 15.376], [-1.99, 5.969, 15.363], [-5.979, 5.974, 15.37], [-9.954, 13.934, 15.37], [-1.986, 1.982, 15.365], [-7.957, 9.963, 15.646], [-7.952, 13.942, 15.641], [-3.964, 5.972, 15.612], [-3.977, 9.964, 15.631], [0.022, 1.989, 15.639], [0.026, 5.966, 15.624], [-5.972, 7.973, 15.633], [-5.969, 11.955, 15.646], [-1.969, 3.978, 15.628], [-1.977, 7.963, 15.619], [-9.944, 11.955, 15.641], [2.011, 3.984, 15.64], [-3.945, 3.956, 16.882], [-2.053, 6.048, 19.115], [-5.884, 5.9, 19.062], [-3.988, 7.979, 16.871], [-7.989, 7.998, 16.981], [-7.969, 11.963, 16.987], [-11.928, 11.939, 16.973], [0.036, 3.956, 16.966], [-1.61, 1.615, 20.074], [-0.543, 4.528, 21.374], [-4.174, 4.178, 21.255], [-4.005, 7.99, 21.158], [-7.607, 7.594, 21.183], [-6.894, 10.865, 20.647], [-10.354, 10.339, 20.504], [-9.89, 13.868, 20.397], [-2.85, 2.807, 23.987], [-2.352, 6.292, 23.987], [-5.837, 5.794, 23.987], [-5.339, 9.279, 23.987], [-8.824, 8.781, 23.987], [-8.326, 12.266, 23.987], [-11.81, 11.768, 23.987], [0.634, 3.305, 23.987], [-1.357, 1.314, 26.963], [-0.859, 4.798, 26.963], [-4.344, 4.301, 26.963], [-3.846, 7.785, 26.963], [-7.33, 7.288, 26.963], [-6.832, 10.772, 26.963], [-10.317, 10.274, 26.963], [-9.819, 13.759, 26.963]]}, "structure_relaxed_by_DFT": {"cell_angstrom": [[3.982, 3.982, 0.0], [-11.947, 11.947, 0.0], [0.0, 0.0, 32.463]], "elements": ["Ba", "Ba", "Ba", "Ba", "Ba", "Ba", "O", "O", "O", "O", "O", "O", "Ti", "Ti", "Ti", "Ti", "Ti", "Ti", "O", "O", "O", "O", "O", "O", "O", "O", "O", "O", "O", "O", "Ba", "Ba", "Ba", "Ba", "Ba", "Ba", "O", "O", "O", "O", "O", "O", "Ti", "Ti", "Ti", "Ti", "Ti", "Ti", "O", "O", "O", "O", "O", "O", "O", "O", "O", "O", "O", "O", "Ba", "Ba", "Ba", "Ba", "Ba", "Ba", "O", "O", "O", "O", "O", "O", "Ti", "Ti", "Ti", "Ti", "Ti", "Ti", "O", "O", "O", "O", "O", "O", "O", "O", "O", "O", "O", "O", "Na", "Na", "Na", "Na", "Na", "Na", "Na", "Na", "Na", "Na", "Na", "Na", "Na", "Na", "Na", "Na", "Na", "Na", "Na", "Na", "Na", "Na", "Na", "Na", "Na", "Na", "Na", "Na", "Na", "Na", "Na", "Na"], "positions_angstrom": [[-7.959, 7.972, 5.522], [-7.959, 11.954, 5.522], [-3.976, 3.989, 5.522], [-3.976, 7.972, 5.522], [0.006, 0.007, 5.522], [0.006, 3.989, 5.522], [-5.978, 9.952, 5.5], [-5.978, 13.934, 5.5], [-1.995, 5.97, 5.5], [-1.995, 9.952, 5.5], [1.987, 1.987, 5.5], [1.987, 5.97, 5.5], [-5.96, 9.97, 7.386], [-9.943, 9.97, 7.386], [-1.978, 5.988, 7.386], [-5.96, 5.988, 7.386], [2.004, 2.006, 7.386], [-1.978, 2.006, 7.386], [-7.972, 9.952, 7.413], [-7.972, 13.934, 7.413], [-3.99, 5.969, 7.413], [-3.99, 9.952, 7.413], [-0.008, 1.987, 7.413], [-0.008, 5.969, 7.413], [-5.978, 7.957, 7.413], [-5.978, 11.939, 7.413], [-1.995, 3.974, 7.413], [-1.995, 7.957, 7.413], [-9.96, 11.939, 7.413], [1.987, 3.974, 7.413], [-7.965, 7.965, 9.457], [-7.965, 11.947, 9.457], [-3.982, 3.982, 9.457], [-3.982, 7.965, 9.457], [0.0, 0.0, 9.457], [0.0, 3.982, 9.457], [-5.974, 9.956, 9.457], [-9.956, 9.956, 9.457], [-1.991, 5.974, 9.457], [-5.974, 5.974, 9.457], [1.991, 1.991, 9.457], [-1.991, 1.991, 9.457], [-5.965, 9.946, 11.352], [-9.947, 9.945, 11.349], [-1.982, 5.963, 11.355], [-5.965, 5.964, 11.354], [1.999, 1.982, 11.349], [-1.983, 1.981, 11.35], [-7.978, 9.964, 11.484], [-7.974, 13.944, 11.487], [-3.992, 5.979, 11.482], [-3.996, 9.964, 11.482], [-0.005, 1.995, 11.484], [-0.004, 5.977, 11.482], [-5.982, 7.979, 11.482], [-5.981, 11.961, 11.485], [-1.994, 3.988, 11.482], [-1.996, 7.975, 11.482], [-9.961, 11.958, 11.487], [1.988, 3.989, 11.485], [-7.968, 7.967, 13.431], [-7.969, 11.95, 13.433], [-3.984, 3.984, 13.42], [-3.985, 7.966, 13.419], [-11.947, 11.946, 13.432], [-0.0, 3.982, 13.43], [-5.985, 9.967, 13.562], [-9.96, 9.96, 13.574], [-1.986, 5.97, 13.545], [-5.984, 5.984, 13.547], [1.99, 1.993, 13.573], [-1.985, 1.987, 13.563], [-5.983, 9.96, 15.365], [-9.962, 9.958, 15.375], [-1.996, 5.974, 15.355], [-5.981, 5.975, 15.358], [-9.961, 13.94, 15.373], [-1.993, 1.989, 15.364], [-7.972, 9.964, 15.651], [-7.966, 13.941, 15.65], [-3.98, 5.976, 15.598], [-3.992, 9.967, 15.626], [0.006, 1.99, 15.648], [0.01, 5.97, 15.624], [-5.984, 7.977, 15.626], [-5.982, 11.954, 15.652], [-1.983, 3.98, 15.624], [-1.992, 7.968, 15.599], [-9.958, 11.951, 15.65], [1.996, 3.982, 15.646], [-3.964, 3.965, 16.881], [-2.113, 6.092, 19.133], [-5.907, 5.904, 19.105], [-4.004, 7.986, 16.871], [-7.988, 7.986, 16.947], [-7.978, 11.959, 16.954], [-11.94, 11.939, 16.949], [0.013, 3.97, 16.955], [-1.502, 1.49, 20.165], [-0.546, 4.515, 21.334], [-4.15, 4.14, 21.24], [-4.022, 7.996, 21.174], [-7.615, 7.603, 21.207], [-6.853, 10.825, 20.533], [-10.356, 10.345, 20.581], [-9.858, 13.83, 20.563], [-2.847, 2.81, 23.99], [-2.349, 6.295, 23.99], [-5.834, 5.797, 23.99], [-5.336, 9.282, 23.99], [-8.821, 8.784, 23.99], [-8.323, 12.269, 23.99], [-11.807, 11.771, 23.99], [0.638, 3.308, 23.99], [-1.354, 1.317, 26.966], [-0.856, 4.802, 26.966], [-4.34, 4.304, 26.966], [-3.843, 7.788, 26.966], [-7.327, 7.291, 26.966], [-6.829, 10.775, 26.966], [-10.314, 10.277, 26.966], [-9.816, 13.762, 26.966]]}, "work_of_adhesion_is_capped": "The calculated work to part is larger than the metal's own work of cohesion, so the work of adhesion is the latter. The work to part is the interface's, and a margin of under about 0.1 J/m² doesn't settle which would break first.", "notes_on_the_results": {"known_limit": "The work to part is the strained film's, while the metal's surface energy is the unstrained one. The contact angle, the cap on the work of adhesion and any interface energy therefore mix the two, and may be biased where the strain changes the film's area by over 5%, as it does in this cell. The size of that bias wasn't calculated. The size of a negative barrier is unsure. Such a value says only that this method finds no barrier, with r²SCAN+rVV10's Fermi level above even HSE06's bulk conduction edge. Electrons can then enter the ceramic and bend its bands over 1 to 3 nm, so the value depends on the depth at which it's read, which here is the middle of a thin slab. On TiO₂ and titanates, and less so on NaTaO₃ and WO₃, a negative value may come more from the line-up than from bending, as it depends on which atoms place the edge. Which atoms place the edge correctly wasn't established.", "warnings": ["The first layer's atoms have moved sideways against one another by 1.0 Å in rms, so that layer has turned or rearranged under the rest of the film, and the results are for that structure. In PET-MAD this placing takes 1.54 J/m² to part, against a median of 1.51 for all 16.", "The ceramic's top, from which the height is taken, is at its highest O, and 0.21 Å above the bare face's. Of the atoms in its outer 1 Å, 12 of 12 O have risen by 0.15 to 0.21 Å. The rest have kept their heights within 0.1 Å."]}, "run_times": ["search of a film's placings with PET-MAD (122 atoms): 249 s on 16 vCPUs (AMD EPYC).", "r²SCAN+rVV10 relaxation of a slab, 6 runs (32 to 122 atoms): 31 to 1,343 s each on 16 vCPUs (AMD EPYC, Intel Xeon).", "r²SCAN+rVV10 levels of a slab (122 atoms): 72 s on 16 vCPUs (AMD EPYC)."]}